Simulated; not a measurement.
{"material": "amorphous La₂Hf₂O₇", "defect": "H in place of O", "method": "These results are calculated by density functional theory, in the hybrid HSE06 unless a key names another functional. The film is modelled by 6 periodic cells, with no surface, which were chosen from 8 for a low energy and a wide gap. First the learned potential PET-MAD-S 1.6 quenched them from the melt at about 80 K/ps, with springs to keep hot anions from pairing. r²SCAN then aged each by keeping whichever of over 100 local disturbances lowered it, and r²SCAN+rVV10 relaxed it to zero stress. Plain r²SCAN then relaxed its atoms once more. Each site is a random O atom of a cell. The film only relaxes about the defect, and isn't melted or annealed with it, so an impurity that was there during growth may be bonded otherwise. Our plane-wave PAW DFT code relaxed each charge at fixed volume and spin, first in r²SCAN (500 eV) from distorted starts and from the neighbouring charges' structures, and then in HSE06 (450 eV) from the best of those, at Γ. Spin–orbit coupling and zero-point motion are left out. Charged cells have Kumagai and Oba's correction, and vertical levels that of Gake et al., both in our own code, with the film's dielectric constants from perturbation theory in r²SCAN, at Γ in one to three of its cells.", "known_error": "In our tests, mostly on vacancies, H and main-group guests in oxides and nitrides, a site's thermodynamic level in HSE06 moved by 0.05 eV in VASP at the same structures (root mean square), by 0.2 in a cell four times as large, and by 0.2 with 60% more starts, which moved a mean of six sites by 0.1. Most hardly moved, and a few by 1 eV or more. Those starts moved HSE06's vertical levels by 0.4 eV, and formation energies in both HSE06 and r²SCAN by 0.2, apart from two sites in Si₃N₄. Where we compared them, HSE06's gaps of such cells lay from about 1.5 eV under measured ones (SiO₂ and AlN) to about 1 over (Nb₂O₅), so whether a level near an edge is in a real film's gap isn't settled.", "check_against_measurements": "In HSE06, eleven vertical levels in amorphous oxides were 0.9 eV from measured absorption, photoemission and detrapping energies (root mean square), which misses our bar of 0.6, though an absorption also has the attraction that these leave out. The error in a change was 1.2 eV, against 2.1 for predicting none. HSE06's thermodynamic levels in two silicate glasses failed against redox potentials in melts: under 80% of pairs were in order, and changes were worse than predicting none. A melt compensates each charge and these cells don't, and the errors follow the defect's charge, by about 1 eV for each unit.", "definitions": "A level is the Fermi level at which two relaxed charges are equal in energy, whatever barrier lies between them. A vertical level keeps the atoms of its first charge, and has no attraction between electron and hole. Each method's edges are its own highest filled and lowest empty levels of the same cell with nothing added. They can be tail states, and they and the film's own traps can lie on the miscoordinated atoms that a fast quench leaves. U is the level at which a charge gains an electron less that at which it loses one. It is given only at sites where every carrier is on or beside the defect, so its mean needn't be the difference of the mean levels. A carrier counts as spread if under about half of it lies in a sphere of 15 atoms' volume. So small a cell can't hold a shallow, hydrogen-like state. A state with no unpaired electron is spin-restricted. Each method has its own state of each charge, which is the lowest that it found, except that one with a spread carrier has to be 0.7 eV lower to count, and one with a carrier trapped elsewhere 0.5 eV. Charges that weren't tried can be lower, as the film itself can trap further carriers. A bond is any contact within 0.45 Å of the covalent radii's sum that no third atom bridges at over 80°. Formation energies have the Fermi level at the method's own valence edge, and exchange atoms with H₂ molecules and O₂ molecules. They leave out what the glass itself gained, where undoing the defect shows a gain. An atom's spin or share is that in its Voronoi cell.", "charges_tried": ["+1", "0", "−1"], "site": "2 of 6", "place_angstrom": [3.31, 2.07, 9.43], "bonds_of_the_O_that_was_there_in_r2scan": "Hf at 1.98, Hf at 2.04, La at 2.63 Å", "the_host_cells_atoms_by_number_of_bonds_in_r2scan": {"Hf": {"5": 1, "6": 17, "7": 2}, "La": {"6": 1, "7": 10, "8": 9}, "O": {"3": 13, "4": 55, "5": 2}}, "structure_before_relaxing_made_from_the_r2scan_host": {"lattice_angstrom": [[11.857, -0.414, -0.099], [-0.416, 11.596, -0.217], [-0.102, -0.222, 11.508]], "positions_angstrom": {"Hf1": [1.47, 8.93, 4.31], "Hf2": [7.55, 11.41, 9.26], "Hf3": [2.29, 0.39, 5.08], "Hf4": [8.25, 9.56, 6.83], "Hf5": [4.91, 8.23, 5.99], "Hf6": [11.11, 3.63, 7.07], "Hf7": [2.68, 2.45, 7.59], "Hf8": [8.72, 3.78, 10.34], "Hf9": [5.84, 8.78, 2.05], "Hf10": [3.91, 6.33, 3.32], "Hf11": [2.47, 0.66, 10.66], "Hf12": [2.04, 5.89, 6.21], "Hf13": [1.35, 3.38, 4.1], "Hf14": [3.97, 5.89, 11.33], "Hf15": [1.48, 6.65, 9.42], "Hf16": [10.89, 9.5, 9.53], "Hf17": [10.26, 7.0, 11.41], "Hf18": [7.69, -0.51, 4.3], "Hf19": [4.22, 3.43, 1.7], "Hf20": [9.77, 8.72, 3.21], "La21": [5.21, -0.06, 6.84], "La22": [10.74, 7.18, 7.08], "La23": [10.96, 1.38, 10.07], "La24": [7.7, 6.03, 5.31], "La25": [7.95, 2.4, 7.23], "La26": [4.32, 0.1, 2.28], "La27": [1.73, 8.95, 0.97], "La28": [7.31, 5.66, 1.47], "La29": [10.96, 5.64, 3.89], "La30": [11.07, 0.12, 6.3], "La31": [4.85, 9.31, 10.22], "La32": [5.19, 2.8, 4.82], "La33": [0.51, 0.69, 2.02], "La34": [8.5, 10.74, 0.86], "La35": [9.25, 2.46, 13.62], "La36": [2.11, 9.68, 7.72], "La37": [7.42, 7.18, 9.24], "La38": [0.96, 4.46, 0.63], "La39": [5.74, 2.06, 10.44], "La40": [5.1, 4.9, 7.87], "O41": [9.47, 7.31, 1.72], "O42": [0.18, 6.56, 11.34], "O43": [2.83, 4.45, 7.37], "O44": [2.36, 5.15, 4.14], "O45": [7.68, 3.36, 12.08], "O46": [3.18, 9.29, 5.47], "O47": [6.01, 6.85, 7.01], "O48": [8.44, 7.58, 7.09], "O49": [0.46, 4.56, 5.57], "O50": [6.06, 12.42, 8.31], "O51": [9.37, 10.76, 10.06], "O52": [0.77, 7.41, 5.57], "O53": [10.29, 9.56, 7.52], "O54": [0.75, -0.14, 9.64], "O55": [4.74, 2.51, 7.17], "O56": [2.75, 0.4, 7.08], "O57": [2.85, 7.63, 10.77], "O58": [10.05, 2.2, 6.11], "O59": [8.96, -0.02, 7.62], "O60": [8.43, 0.64, 2.88], "O61": [0.64, 10.4, 5.58], "O62": [9.88, 5.11, 6.14], "O63": [6.47, 9.71, 5.75], "O64": [8.68, 4.9, 3.2], "O65": [0.57, 1.38, 4.38], "O66": [9.73, 7.69, 9.58], "O67": [5.12, 4.34, 0.11], "O68": [0.5, 8.48, 9.04], "O69": [8.51, 1.71, 10.03], "O70": [-0.65, 9.48, 0.07], "O71": [7.18, 9.48, 8.64], "O72": [-0.2, 3.97, 2.82], "O73": [-0.09, 8.36, 3.09], "O74": [9.03, 10.28, 4.98], "O75": [2.38, 5.06, 10.33], "O76": [3.85, 6.52, 5.47], "O77": [6.32, 11.29, 10.86], "O78": [8.59, 5.75, 10.93], "O79": [9.68, 7.43, 4.75], "O80": [12.14, 5.31, 7.94], "O81": [10.36, 10.38, 2.35], "O82": [3.57, -0.82, 9.81], "O83": [5.65, 10.54, 3.06], "O84": [0.52, 2.46, 7.78], "O85": [4.5, 9.31, 7.7], "O86": [6.87, 8.73, 0.28], "O87": [2.62, 2.49, 5.44], "O88": [9.87, 3.48, 8.65], "O89": [2.58, 7.15, 7.83], "O90": [4.27, 9.59, 1.01], "O91": [10.33, 0.79, 12.39], "O92": [1.82, 11.26, 0.56], "O93": [6.94, 0.99, 5.46], "O94": [1.8, 10.71, 3.19], "O95": [10.45, 3.43, 11.41], "O96": [7.0, 3.92, 9.13], "O97": [7.82, 9.27, 2.79], "O98": [5.08, 6.91, 1.48], "O99": [4.06, 1.74, 0.41], "O100": [5.15, 4.68, 3.15], "O101": [6.73, 4.14, 6.11], "O102": [5.57, 7.63, 3.92], "O103": [2.45, 2.71, 2.51], "O104": [5.44, 2.16, 2.59], "O105": [2.64, 7.91, 2.95], "O106": [3.05, 5.3, 1.53], "O107": [5.27, 6.45, 9.89], "O108": [12.99, 1.82, -0.18], "O109": [3.8, 12.15, 4.46], "H110": [3.31, 2.07, 9.43]}}, "gap_in_hse06_ev": 5.18, "gap_in_r2scan_ev": 4.05, "levels": [{"charges": "+1/0", "above_valence_edge_in_hse06_ev": 4.29, "below_conduction_edge_in_hse06_ev": 0.89, "above_valence_edge_in_r2scan_ev": 3.46, "notes_on_hse06": ["Here a carrier lies mainly on the film's atoms beyond the defect's first neighbours at charge 0, in a trap that the film has anyway or that the defect made."]}, {"charges": "0/−1", "above_valence_edge_in_hse06_ev": 4.52, "below_conduction_edge_in_hse06_ev": 0.66, "above_valence_edge_in_r2scan_ev": 3.79, "notes_on_hse06": ["Here a carrier lies mainly on the film's atoms beyond the defect's first neighbours at charge 0 and −1, in a trap that the film has anyway or that the defect made."]}], "states_in_hse06": [{"charge": "+1", "unpaired_electrons": 0, "lowest_of_the_charges_tried_at_fermi_levels": "below 4.29 eV", "formation_energy_in_hse06_ev": 0.84, "formation_energy_in_r2scan_ev": 1.8, "correction_included_in_hse06_ev": 0.04, "bonds_of_the_added_H": "Hf at 1.99, Hf at 2.05 Å", "unpaired_electrons_tried_in_either_method": [0], "starts": {"HSE06": 1, "r²SCAN": 8}, "largest_force_ev_per_angstrom": 0.018, "relaxed_positions_of_atoms_that_moved_over_0.15_angstrom": {"La39": [6.01, 2.06, 10.65], "O55": [4.66, 2.48, 7.3], "H110": [3.02, 2.09, 9.39]}}, {"charge": "0", "unpaired_electrons": 1, "carriers": "some trapped elsewhere in the film", "lowest_of_the_charges_tried_at_fermi_levels": "above 4.29 eV and below 4.52 eV", "formation_energy_in_hse06_ev": 5.13, "formation_energy_in_r2scan_ev": 5.26, "bonds_of_the_added_H": "Hf at 1.98, Hf at 2.04 Å", "atoms_with_most_spin": [{"atom": "La29", "spin": 0.26, "from_the_added_atom_angstrom": 8.0, "bonds": "O at 2.36, O at 2.51, O at 2.52, O at 2.59, O at 2.69, O at 2.69, O at 2.96, O at 3.11 Å"}, {"atom": "La38", "spin": 0.16, "from_the_added_atom_angstrom": 4.2, "bonds": "O at 2.34, O at 2.44, O at 2.44, O at 2.46, O at 2.55, O at 2.60 Å"}, {"atom": "Hf17", "spin": 0.15, "from_the_added_atom_angstrom": 7.3, "bonds": "O at 2.01, O at 2.04, O at 2.04, O at 2.06, O at 2.13 Å"}, {"atom": "O42", "spin": 0.1, "from_the_added_atom_angstrom": 5.5, "bonds": "Hf at 2.01, Hf at 2.14, La at 2.46, La at 3.02 Å"}], "other_minima": [{"uncorrected_energy_over_this_in_hse06_ev": 0.45, "unpaired_electrons": 1}, {"uncorrected_energy_over_this_in_hse06_ev": 0.67, "unpaired_electrons": 1, "carriers": "on or beside the defect"}], "unpaired_electrons_tried_in_either_method": [1], "starts": {"HSE06": 4, "r²SCAN": 12}, "largest_force_ev_per_angstrom": 0.034, "relaxed_positions_of_atoms_that_moved_over_0.15_angstrom": {"La29": [11.01, 5.74, 3.63], "La39": [6.0, 2.05, 10.64], "O42": [0.19, 6.49, 11.04], "O55": [4.66, 2.48, 7.33], "O62": [9.72, 5.06, 6.37], "O70": [-0.54, 9.38, 0.06], "H110": [3.0, 2.08, 9.41]}}, {"charge": "−1", "unpaired_electrons": 0, "carriers": "some trapped elsewhere in the film", "lowest_of_the_charges_tried_at_fermi_levels": "above 4.52 eV", "formation_energy_in_hse06_ev": 9.65, "formation_energy_in_r2scan_ev": 9.05, "correction_included_in_hse06_ev": 0.18, "bonds_of_the_added_H": "Hf at 1.92, Hf at 1.97 Å", "trapped_pairs": [{"what": "a pair of electrons", "mainly_on": [{"atom": "La29", "share": 0.21, "from_the_added_atom_angstrom": 7.5, "bonds": "O at 2.38, O at 2.52, O at 2.59, O at 2.66, O at 2.76, O at 2.77, O at 2.81 Å"}, {"atom": "Hf17", "share": 0.2, "from_the_added_atom_angstrom": 6.7, "bonds": "O at 2.03, O at 2.04, O at 2.07, O at 2.11, O at 2.18 Å"}, {"atom": "La38", "share": 0.16, "from_the_added_atom_angstrom": 3.8, "bonds": "O at 2.33, O at 2.39, O at 2.47, O at 2.54, O at 2.57, O at 2.69 Å"}]}], "other_minima": [{"uncorrected_energy_over_this_in_hse06_ev": 0.3, "unpaired_electrons": 2}], "unpaired_electrons_tried_in_either_method": [0, 2], "starts": {"HSE06": 2, "r²SCAN": 17}, "largest_force_ev_per_angstrom": 0.036, "relaxed_positions_of_atoms_that_moved_over_0.15_angstrom": {"Hf11": [2.35, 0.56, 10.76], "Hf16": [10.87, 9.34, 9.52], "Hf17": [10.34, 6.81, 11.51], "La24": [7.78, 5.86, 5.39], "La29": [11.06, 5.79, 3.48], "La38": [0.83, 4.62, 0.54], "La40": [5.0, 4.96, 8.0], "O42": [-0.01, 6.22, 10.68], "O55": [4.48, 2.63, 8.37], "O56": [2.91, 0.48, 7.14], "O61": [0.74, 10.49, 5.7], "O62": [9.59, 4.97, 6.54], "O68": [0.5, 8.46, 8.87], "O70": [-0.49, 9.25, 0.01], "O72": [-0.13, 3.76, 2.76], "O73": [-0.09, 8.6, 3.2], "O75": [2.54, 5.05, 10.16], "O80": [12.26, 5.28, 7.71], "O88": [10.02, 3.29, 8.74], "O95": [10.41, 3.3, 11.47], "O96": [7.12, 4.02, 9.1], "O99": [4.0, 1.82, 0.22], "O101": [6.51, 3.99, 6.16], "O103": [2.62, 2.57, 2.68], "O108": [12.92, 1.72, -0.01], "H110": [2.26, 2.07, 9.51]}}]}